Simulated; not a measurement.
{"formula": "KSrHgBi", "space_group": "F-43m", "property": "refractive index and optical absorption", "method": {"name": "r²SCAN+rVV10 by independent particles, moved to HSE06's gap, without excitons, local fields, phonons or spin–orbit coupling", "program": "dft", "known_error": "In our test on PbTe, whose gap spin–orbit coupling nearly closes, this method falsely made it a solar cell of 28% efficiency."}, "notes": ["If p, d or f levels of Hg and Bi form a band edge, spin–orbit coupling mixes them, which can brighten a weak or forbidden transition, though not one that parity forbids.", "The onsets share the error of HSE06's gap. In our tests on 56 compounds of Tl, Pb or Bi, HSE06 without spin–orbit coupling missed the measured gap by 0.5 eV on average, and was usually too wide.", "The remaining notes are on the crystal's structure and ground state.", "The ground state's two gaps alone don't show whether spin–orbit coupling has inverted the bands.", "Without spin–orbit coupling, the gap in r²SCAN+rVV10 of a compound of Pb, Bi or Po can be far wider than the real one, as it is in PbTe and Bi₂Te₃.", "With spin–orbit coupling a gap in r²SCAN+rVV10 is usually too narrow, unless the bands are inverted, so it needn't be nearer the real one than the gap without."], "caution": "Some of these results are doubtful; see the notes after them.", "values": {"refractive_index_at_long_wavelengths": 4.17, "electronic_permittivity": 17.4, "refractive_index_at_589_nm": 3.52, "abbe_number": null, "onset_of_direct_absorption_at_1_per_μm_eV": 1.18, "onset_above_band_gap_eV": 0.11, "onset_of_direct_absorption_at_10_per_μm_eV": 1.31, "direct_absorption_at_589_nm_per_μm": 110, "efficiency_of_an_ideal_solar_cell_0.5_μm_thick_by_direct_absorption_percent": 29.7}, "structure": {"cell": {"a": 8.12}, "sites": [["K", "4a", 0, 0, 0], ["Sr", "4b", 0.5, 0.5, 0.5], ["Hg", "4c", 0.25, 0.25, 0.25], ["Bi", "4d", 0.75, 0.75, 0.75]], "relaxed_in": "r²SCAN+rVV10", "starting_structure": "a calculated one from the Open Quantum Materials Database"}, "ground_state": {"method": "r²SCAN+rVV10", "program": "dft", "energy_above_hull_meV_per_atom": 0, "magnetic_order": "none"}, "notes_on_the_results": {"notes": ["Spin–orbit coupling takes much of HSE06's gap, so this spectrum, which lacks it, may be far from the real one.", "Every transition is moved up by 0.03 eV, which makes the least direct gap 1.08 eV, as in HSE06. That is also its band gap, to within 0.02 eV.", "The transition across r²SCAN+rVV10's least direct gap, at L, is weak: its Kane energy 2|p|²/m is 0.12 eV, as a mean over polarisations. The first transition at that point whose mean Kane energy is 1 eV or more lies 0.37 eV higher.", "Up to 8 eV, the mean ε₂, smoothed by 0.1 eV, has peaks of 32 at 1.5 eV, 38 at 2.0 eV and 6.9 at 6.3 eV.", "Light of 589 nm lies above the direct gap, so the index there is the real part of a complex one, which we haven't tested and which can change fast with the wavelength. The index doesn't rise from 656 nm to 486, where it is 5.29 and 1.64, so it has no Abbe number.", "Sunlight (AM1.5G) offers 44.9 mA/cm² above the band gap of 1.07 eV, of which a film 500 nm thick on a mirror, with no reflection at its front, absorbs 41.5. With only the radiative loss of a perfect absorber with that gap, a film's efficiency would be 29.7%.", "Spin–orbit coupling, which is left out, narrows the least direct gap by 0.47 eV, and may move the onsets by as much. A solar cell's efficiency could be far from this one.", "Spin–orbit coupling may invert these bands, which would make this spectrum's edge false."]}, "run_times": {"this_property": ["HSE06 single point with band energies (4 atoms, 5×5×5 k-mesh, bands at 6 k-points): 10 s on 16 vCPUs (AMD EPYC).", "r²SCAN+rVV10 single point with independent-particle optics (4 atoms, 5×5×5 k-mesh, 56 bands, k·p interpolation between the k-points): 18 s on 4 vCPUs (AMD EPYC).", "r²SCAN+rVV10 single point with independent-particle optics (4 atoms, 5×5×5 k-mesh, 1 k-point for the optics, 13 empty bands): 7 s on 4 vCPUs (AMD EPYC).", "Together these used 4.3 vCPU-minutes."]}}